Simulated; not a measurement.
{"formula": "Li2ZnSnS4", "space_group": "Pc", "property": "Seebeck coefficient against doping and temperature", "of": {"carriers": "electrons"}, "method": {"name": "Boltzmann equation at a constant relaxation time, on HSE06's bands with spin–orbit coupling, as our own script fitted them to its levels and r²SCAN's", "program": "The DFT code and BoltzTraP2 26.3.1", "known_error": "In our only tests with gaps over 1 eV in r²SCAN, on three oxides and TiCoSb, whose gaps reach 2.2 eV, it fell short of all 14 measured coefficients, typically by a third."}, "notes": ["BoltzTraP2 interpolated the bands from 175 k-points that symmetry leaves distinct, and misses further points near the edges by about 2 meV.", "Each mass is that of one parabolic band with as many electrons and the same conductivity or Seebeck coefficient.", "The values without an axis are for grains of all orientations side by side. In so low a symmetry the axes are the conductivity's principal ones, which are found anew at each doping and temperature.", "While one sign of carrier conducts, the coefficient depends on how the relaxation time changes with energy, and not on its length. The second set of values has scattering in proportion to the density of states, which in doped crystals missed measurements by more, nearly always falling short, and sometimes had the wrong sign.", "Doping only moves the Fermi level in the static crystal's bands, which is crude at 10²¹ per cm³. Phonon drag and polarons are left out, and whether the crystal can be so doped or so heated isn't calculated.", "The remaining notes are on the crystal's structure and ground state.", "The gap in r²SCAN is typically 20 to 30% too narrow, by our tests."], "values": {"net_doping_per_cm3": [1e+18, 1e+19, 1e+20, 1e+21], "seebeck_coefficient_microvolt_per_K": {"300 K": [-381, -194, -66, -53], "600 K": [-495, -302, -151, -91], "900 K": [-595, -400, -228, -116]}, "seebeck_coefficient_with_scattering_by_density_of_states_microvolt_per_K": {"300 K": [-324, -143, -21, 23], "600 K": [-417, -223, -56, 44], "900 K": [-488, -292, -109, 25]}, "seebeck_coefficient_by_axis_microvolt_per_K": {"best conducting": {"300 K": [-384, -197, -74, -75], "600 K": [-514, -323, -182, -116], "900 K": [-634, -439, -268, -141]}, "second": {"300 K": [-382, -195, -67, -20], "600 K": [-490, -297, -138, -52], "900 K": [-574, -378, -201, -76]}, "third": {"300 K": [-375, -187, -49, 12], "600 K": [-466, -271, -101, -7], "900 K": [-535, -339, -157, -30]}}, "conductivity_over_relaxation_time_1e18_per_ohm_m_s": {"300 K": [0.064, 0.62, 5.1, 24], "600 K": [0.053, 0.51, 4.2, 22], "900 K": [0.037, 0.36, 3.2, 19]}, "conductivity_over_relaxation_time_by_axis_1e18_per_ohm_m_s": {"best conducting": {"300 K": [0.073, 0.72, 6.3, 46], "600 K": [0.065, 0.64, 5.7, 42], "900 K": [0.053, 0.52, 4.9, 38]}, "second": {"300 K": [0.07, 0.68, 5.7, 20], "600 K": [0.058, 0.56, 4.6, 18], "900 K": [0.038, 0.38, 3.2, 15]}, "third": {"300 K": [0.048, 0.46, 3.3, 4.6], "600 K": [0.035, 0.34, 2.4, 4.6], "900 K": [0.02, 0.2, 1.5, 4.2]}}, "fermi_level_above_the_conduction_band_bottom_eV": {"300 K": [-0.05, 0.02, 0.16, 0.35], "600 K": [-0.16, -0.04, 0.12, 0.33], "900 K": [-0.32, -0.14, 0.05, 0.29]}, "conductivity_mass_in_electron_masses": {"300 K": [0.44, 0.45, 0.55, 1.2], "600 K": [0.54, 0.55, 0.67, 1.3], "900 K": [0.76, 0.77, 0.89, 1.5]}, "seebeck_mass_in_electron_masses": {"300 K": [0.42, 0.42, 0.49, 1.8], "600 K": [0.5, 0.52, 0.67, 1.6], "900 K": [0.73, 0.75, 0.88, 1.4]}, "highest_power_factor_over_relaxation_time_1e10_W_per_m_K2_s": {"300 K": 7.4, "600 K": 18, "900 K": 26}, "doping_at_that_power_factor_per_cm3": {"300 K": 7e+20, "600 K": 9e+20, "900 K": 8e+20}, "seebeck_coefficient_at_that_power_factor_microvolt_per_K": {"300 K": -62, "600 K": -96, "900 K": -128}, "with_a_coefficient_of_at_least_100_microvolt_per_K": {"highest_power_factor_over_relaxation_time_1e10_W_per_m_K2_s": {"300 K": 2.5, "600 K": 18}, "doping_at_that_power_factor_per_cm3": {"300 K": 2e+19, "600 K": 7e+20}, "seebeck_coefficient_at_that_power_factor_microvolt_per_K": {"300 K": -135, "600 K": -100}}, "gap_of_these_bands_eV": 3.35}, "structure": {"cell": {"a": 6.393, "b": 6.734, "c": 10.211, "beta": 128.72}, "sites": [["Li", "2a", 0, 0.1633, 0], ["Li", "2a", 0.253, 0.3346, 0.7535], ["Zn", "2a", 0.7475, 0.3263, 0.2506], ["Sn", "2a", 0.4989, 0.1724, 0.5024], ["S", "2a", 0.116, 0.1799, 0.4964], ["S", "2a", 0.3832, 0.3271, 0.2529], ["S", "2a", 0.6262, 0.1657, 0.0087], ["S", "2a", 0.866, 0.3446, 0.7487]], "relaxed_in": "r²SCAN", "starting_structure": "a calculated one from the Materials Project"}, "ground_state": {"method": "r²SCAN", "program": "dft", "energy_above_hull_meV_per_atom": 0, "magnetic_order": "none"}, "notes_on_the_results": {"notes": ["The bands are r²SCAN's, corrected by a fit to HSE06's own levels at 37 k-points. Near the edges the fit misses a point that is left out of it by about 2 meV, on average.", "The bands have a gap of 3.35 eV, against a gap of 2.72 eV in r²SCAN with spin–orbit coupling.", "Within 0.3 eV of their bottom, the conduction bands have minima at Γ (one valley), at a point near k = (0.35, 0, −0.35) (2 valleys, 0.27 eV higher) and at a point near k = (0.35, 0.5, −0.39) (2 valleys, in one spin–orbit branch, 0.30 eV higher). Here k is in the reciprocal axes of the conventional cell. Valleys with a barrier of under 15 meV between them count as one. Where the coupling parts the spins, a valley that is named for a point may lie beside it.", "The highest power factor is sought among the dopings of 10¹⁷ to 10²¹ per cm³ that give the coefficient the carriers' own sign, and leave the Fermi level within 0.5 eV of the gap. At 300 and 600 K its coefficient is under 100 μV/K in size, so the carriers' own conduction of heat would leave a poor thermoelectric."]}, "run_times": {"this_property": ["r²SCAN+SOC single point with band energies, 6 runs (16 atoms, 36 k-points): from 8 s (bands at 6 k-points) to 40 s (bands at 115 k-points) on 16 vCPUs, summing to 2.4 min.", "Gaussian-process model of a hybrid's correction to the bands, 3 runs: 2 s each on 4 vCPUs (AMD EPYC), summing to 6 s.", "HSE06+SOC single point with band energies, 2 runs (16 atoms, 12 k-points, light settings): 87 s (bands at 13 k-points) and 2.0 min (bands at 18 k-points) on 16 vCPUs (AMD EPYC).", "BoltzTraP2, band interpolation and Boltzmann transport (16 atoms, 22 bands, 175 irreducible k-points): 4 s on 4 vCPUs (AMD EPYC).", "BoltzTraP2, band interpolation and search for valleys (16 atoms, 22 bands, 175 irreducible k-points): 2 s on 4 vCPUs (AMD EPYC).", "Together these used 94 vCPU-minutes."]}}